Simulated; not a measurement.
{"property": "formation energy and charge levels of a defect in a 2D semiconductor or insulator", "host": "monolayer MoS₂ (2H)", "formula": "MoS2", "defect": "O on a site of S beside O on a site of S in the same plane of atoms", "symbol": "O_S–O_S", "series": ["Atoms on a site of S, beside another of the same in the same plane of atoms, in monolayer MoS₂, with what is put in changing", "Monolayers with O on the site of an anion beside O on the site of an anion in the same plane of atoms, with the host changing"], "method": "Plane-wave PAW DFT in our DFT code, on a free-standing monolayer that repeats only in its plane, with no symmetry and no vibrations. r²SCAN+rVV10 made 62 rough relaxations in a cell of 48 sites at one k-point, from different sites, remade bonds, random moves and net spins, and from the lowest neutral shapes among 120 relaxations in the learned potential PET-MAD and in another. r²SCAN+rVV10 relaxed the lowest few at each charge in the main cell of 108 sites at Γ, and HSE06, which has no dispersion here, relaxed the lowest few of those, and each charge's shape at the next. r²SCAN+rVV10 also tried HSE06's lowest. rev-vdW-DF2 relaxed only r²SCAN+rVV10's lowest, or failing that HSE06's. Each of these three functionals has its own lattice, which is held. Forces were brought under 0.025 eV/Å. The charges from −2 to +2 were tried. The screened hybrid is a single point on HSE06's structure. It is r²SCAN with a share of exact exchange that follows the sheet's calculated screening, from 6% at short range to 100% at long range. Spin–orbit coupling is only in the values that name it, which are single points with any moment along the normal. Each listed charge's lowest state in the main cell was tested by our DFT code's search for lower electronic states. A charged cell is corrected to a lone defect by our own form of the dielectric-slab correction (after Komsa and others, Phys. Rev. X 4, 031044), with r²SCAN+rVV10's static polarisabilities and the far atoms' potentials.", "lab_check_and_known_error": "This kind missed its lab check for levels, sites and ionisation energies, and passed it for the type of doping. The levels were measured by tunnelling in Mo and W dichalcogenides on substrates, while these sheets are free, and are themselves uncertain by 0.1 to 0.35 eV. With spin–orbit shifts added, HSE06's one-electron levels missed 21 measured depths by 0.30 eV on average (14% of the gap, against a mark of 10%), mostly by being shallower, and ordered 87% of clearly different pairs rightly. Its charge transition levels missed 12 by 0.29 eV (15%), the screened hybrid's by 0.27 (14%), and both ordered only 55% rightly. HSE06 had the measured type of doping in 24 of 26 cases, and the site, shape or spin in 10 of 14, some of them measured on thicker crystals, and two hosts' ionisation energies missed by 3% on average. Before doubtful measurements were set aside those were 25 of 29, 10 of 15 and, for three hosts, 6%. No formation energy was checked against a measurement. In r²SCAN+rVV10, and mostly in Mo and W dichalcogenides, a cell about twice as large moved formation energies and levels by 0.02 eV on average (under 1% of the mean energy or gap), though a shallow carrier's can move by 0.2. In that functional VASP repeated 49 formation energies to 0.02 eV on average (0.7% of their mean size), and 99 levels to under 0.01 eV (0.3% of the gap). In 59 cases from across this kind, a search with three times the starts found an HSE06 state that was over 0.1 eV lower (4% of a typical gap) at 10 of 195 charges, by up to 0.85 eV, though at none in a Mo or W dichalcogenide.", "definitions": "A defect counts as named while its guests stay near their sites and no other atom leaves its own by most of a bond. Other defects of the same atoms, such as swaps, weren't searched in full. Charge transition levels are thermodynamic, between the lowest shapes and spins found at each charge, and include the weakly screened energy of charging a sheet in vacuum. Of the band gaps, only the screened hybrid's and G₀W₀'s have that energy too, so a level just beyond another method's edge (a negative depth) can be inside a free sheet's gap. The screened hybrid's depths can be a few tenths of an eV too large, as its gap is mostly wider than G₀W₀'s and lacks spin–orbit coupling. A substrate or a dielectric would narrow the gap, and make donors and acceptors shallower. A carrier spreads over the cell if its mean weight on the outer half of the atoms is over 60% of that on all. A charge that is only such a carrier isn't counted, and a method that doesn't hold a charge has no value for its levels. A defect that is positive at mid-gap acts as a donor, and one that is negative as an acceptor, while a neutral one may still be a deep trap. There two charges are given where a level lies within 0.1 eV, and a neutral defect's spread carrier counts as given up. The screening length is 2π times the in-plane polarisability. One-electron levels are Kohn–Sham eigenvalues above that method's valence band, aligned by the far atoms with no charge correction. They're among the ten bands on either side of the last filled one, less those that spread over the cell. Without spin or spin–orbit coupling each holds two electrons. HSE06's solid reservoirs have r²SCAN+rVV10's cells, which are scaled to its own minimum unless they hold layers, chains or molecules. In a limit that is rich in one of the host's elements, the monolayer sets the other's, and no further compound is considered. A method in which the monolayer is unstable against its elements has no such limits. Heights count from the bent sheet, and nearest atoms are in Å from the defect's middle, with z along the normal. Moments are Hirshfeld's. A small v is a vacancy.", "notes": ["At the charge +2, HSE06 didn't hold a further hole at the defect.", "At the charge -1, r²SCAN+rVV10 didn't hold a further electron at the defect.", "At the charge -2, r²SCAN+rVV10 didn't hold a further electron at the defect.", "In the screened hybrid the charge +1 is stable over less than 0.15 eV, which is within the method's error."], "host_values": {"lattice_constants_Å": {"HSE06": [3.15], "r²SCAN+rVV10": [3.172], "rev-vdW-DF2": [3.17]}, "bonds_in_HSE06_Å": {"Mo–S": [2.39]}, "band_gap_eV": {"HSE06": 2.22, "screened hybrid": 2.75, "r²SCAN+rVV10": 1.77, "rev-vdW-DF2": 1.73, "r²SCAN+rVV10 with spin–orbit coupling": 1.73, "G₀W₀ from r²SCAN, on HSE06's structure": 2.49}, "valence_band_from_the_vacuum_eV": {"HSE06": -6.38, "screened hybrid": -6.66, "r²SCAN+rVV10": -6.16, "rev-vdW-DF2": -6.16, "r²SCAN+rVV10 with spin–orbit coupling": -6.12}, "static_screening_length_in_r²SCAN+rVV10_Å": 42.2, "formation_energy_eV_per_formula_unit": {"HSE06": -2.92, "r²SCAN+rVV10": -2.78, "rev-vdW-DF2": -2.68}}, "formation_energy_when_neutral_eV": {"from O₂ gas and α-S": {"HSE06": -2.0, "r²SCAN+rVV10": -2.66, "rev-vdW-DF2": -2.71}, "on the two limits": "They are lower bounds, since a guest's own compounds with the host's elements may form first, which can raise them by several eV.", "Mo-rich, with O from O₂ gas": {"HSE06": -4.93, "r²SCAN+rVV10": -5.43, "rev-vdW-DF2": -5.38}, "S-rich, with O from O₂ gas": {"HSE06": -2.0, "r²SCAN+rVV10": -2.66, "rev-vdW-DF2": -2.71}}, "energy_to_part_it_into_its_two_neutral_defects_eV": {"HSE06": -0.03, "r²SCAN+rVV10": -0.03, "rev-vdW-DF2": -0.02}, "charge_with_the_Fermi_level_at_mid_gap": {"HSE06": "0", "screened hybrid": "0", "r²SCAN+rVV10": "0", "rev-vdW-DF2": "0"}, "charges_stable_within_the_gap": {"HSE06": [0], "screened hybrid": [1, 0]}, "charge_transition_levels": [{"transition": "(+1/0)", "caution": "Some of these results are doubtful; see the notes after them.", "from_the_vacuum_eV": {"HSE06": -6.59, "screened hybrid": -6.55}, "above_the_valence_band_eV": {"HSE06": -0.21, "screened hybrid": 0.11}, "below_the_conduction_band_eV": {"HSE06": 2.44, "screened hybrid": 2.64}, "notes_on_the_results": {"caution": ["The defect overlaps its images, so this value depends on the cell's size."]}}], "agreement_of_the_methods": "HSE06, r²SCAN+rVV10 and rev-vdW-DF2 agree on the sign of the formation energy from the elements, and span 0.71 eV, or 26% of the largest. HSE06, screened hybrid, r²SCAN+rVV10 and rev-vdW-DF2 agree on its charge at mid-gap. From the vacuum, the 2 functionals' (+1/0) levels span 0.04 eV, or 2% of HSE06's gap.", "states": [{"charge": 1, "method": "HSE06", "net_spin_μB": 1, "structure": "One O lies 0.55 Å inwards and 0.06 Å sideways from a site of S, with 3 Mo at 2.04 (×2) and 2.05 Å. One O lies 0.55 Å inwards and 0.06 Å sideways from a site of S, with 3 Mo at 2.04 (×2) and 2.05 Å. The two sites are 3.15 Å apart, in one plane of atoms. The O and the other O are 3.03 Å apart.", "largest_moments_μB": ["Mo 0.09", "Mo 0.07", "Mo 0.07"], "Bader_charges_e": ["O -1.07", "O -1.07"], "one_electron_levels_in_the_gap_eV": {"HSE06": ["0.23: down, empty, 58% on Mo, 36% on S, 6% on O"]}, "charge_correction_eV": 0.72, "nearest_atoms": ["O 0.76 -1.31 0.90", "O -0.76 1.31 0.90", "Mo 2.28 -0.48 -0.15", "Mo 0.72 2.22 -0.15", "Mo -0.72 -0.42 -0.19", "Mo 0.78 -3.09 -0.11", "Mo -2.29 2.22 -0.11", "S 0.78 -1.37 -1.79", "S -0.80 1.36 -1.79", "S 2.25 1.30 1.44", "S -2.25 -1.30 1.44", "S 3.84 -1.35 1.47", "S 0.76 4.00 1.47", "S -3.85 1.36 1.49", "S -0.75 -4.01 1.49", "S -2.32 4.02 1.48", "S 2.32 -4.02 1.48"]}, {"charge": 0, "method": "HSE06", "net_spin_μB": 0, "structure": "One O lies 0.53 Å inwards and 0.06 Å sideways from a site of S, with 3 Mo at 2.03 and 2.05 (×2) Å. One O lies 0.53 Å inwards and 0.07 Å sideways from a site of S, with 3 Mo at 2.03 and 2.05 (×2) Å. The two sites are 3.15 Å apart, in one plane of atoms. The O and the other O are 3.02 Å apart.", "Bader_charges_e": ["O -1.08", "O -1.08"], "one_electron_levels_in_the_gap_eV": {"HSE06": [], "r²SCAN+rVV10 with spin–orbit coupling": []}, "nearest_atoms": ["O 0.75 -1.31 0.91", "O -0.75 1.31 0.92", "Mo 2.28 -0.48 -0.15", "Mo 0.72 2.22 -0.15", "Mo -0.73 -0.42 -0.19", "Mo 0.78 -3.09 -0.11", "Mo -2.29 2.22 -0.11", "S 0.77 -1.37 -1.79", "S -0.80 1.36 -1.79", "S -2.24 -1.29 1.45", "S 2.24 1.30 1.45", "S 3.84 -1.34 1.47", "S 0.76 4.00 1.47", "S -2.32 4.01 1.48", "S 2.31 -4.01 1.48", "S -3.84 1.36 1.49", "S -0.74 -4.01 1.49"]}], "run_times": ["r²SCAN+rVV10 single point in our DFT code (48 atoms): 16 s on 4 vCPUs (AMD EPYC).", "r²SCAN+rVV10 rough relaxations of the search, up to eight in turn, in our DFT code, 14 runs (48 atoms): 35 to 918 s each on 4 vCPUs (AMD EPYC, Intel Xeon).", "relaxations with a learned potential, and not DFT (48 atoms): 8 s on one shared H100.", "relaxations with the learned potential PET-MAD, and not DFT (48 atoms): 76 s on 16 vCPUs (Intel Xeon).", "r²SCAN+rVV10 single point in our DFT code, 3 runs (108 atoms): 28 to 79 s each on 16 vCPUs (AMD EPYC, AMD EPYC 9755).", "r²SCAN+rVV10 relaxation in our DFT code, 6 runs (108 atoms): 42 to 166 s each on 16 vCPUs (AMD EPYC, Intel Xeon).", "HSE06 single point in our DFT code (108 atoms): 13 s on one H200.", "HSE06 relaxation in our DFT code, 2 runs (108 atoms): 172 to 317 s each on 16 vCPUs (AMD EPYC, Intel Xeon).", "HSE06 relaxation in our DFT code (108 atoms): 13 s on one H100.", "HSE06 search for a lower electronic state in our DFT code, 2 runs (108 atoms): 2,007 to 2,079 s each on 16 vCPUs (Intel Xeon).", "screened hybrid single point in our DFT code (108 atoms): 24 s on one H200.", "screened hybrid single point with a search for a lower electronic state in our DFT code, 2 runs (108 atoms): 38 to 99 s each on one H100.", "rev-vdW-DF2 single point in our DFT code (108 atoms): 30 s on 16 vCPUs (AMD EPYC).", "rev-vdW-DF2 relaxation with a search for a lower electronic state in our DFT code, 2 runs (108 atoms): 128 to 347 s each on 16 vCPUs (AMD EPYC 9755).", "r²SCAN+rVV10 search for a lower electronic state in our DFT code (108 atoms): 522 s on 16 vCPUs (Intel Xeon).", "r²SCAN+rVV10 spin–orbit single point in our DFT code (108 atoms): 11 s on one H200.", "r²SCAN+rVV10 spin–orbit single point with a search for a lower electronic state in our DFT code (108 atoms): 18 s on one H100."]}